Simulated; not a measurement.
{"formula": "P2S3", "space_group": "P2_1/c", "property": "effective masses", "method": {"name": "r²SCAN+rVV10 without spin–orbit coupling or phonons, as the bare bands' conductivity masses, averaged over each edge's carriers at 300 K", "program": "The DFT code and BoltzTraP2 26.3.1", "known_error": "In our tests against HSE06 with spin–orbit coupling, r²SCAN's mean masses were 8% off for the electrons of 12 semiconductors and 13% off for the holes of nine, which were mostly too light."}, "notes": ["A carrier's mass is the harmonic mean over directions.", "The distance to the next band is the least at one k-point, among the states within 0.1 eV of the edge.", "Coordinates of k are in the reciprocal axes of the conventional cell.", "The remaining notes are on the crystal's structure and ground state.", "A crystal with this formula and space group has been made, but this one began from another, predicted structure, and needn't have the same arrangement of atoms.", "The gap in r²SCAN+rVV10 is typically 20 to 30% too narrow, by our tests."], "values": {"electron_mass_mₑ": 1.8, "electron_masses_by_direction_mₑ": {"at 5° from the normal to the bc plane": 1.0, "at 5° from c": 1.9, "along b": 5.6}, "electron_mass_within_layers_mₑ": 1.3, "electron_density_of_states_mass_mₑ": 3.0, "effective_density_of_conduction_states_at_300_K_per_cm3": 1.3e+20, "conduction_bottom_at": "near k = (0.01, 0.05, −0.22)", "distance_to_the_next_conduction_band_eV": 0.0, "hole_mass_mₑ": 1.8, "hole_masses_by_direction_mₑ": {"at 11° from c": 1.0, "along b": 2.4, "at 11° from the normal to the bc plane": 3.9}, "hole_mass_within_layers_mₑ": 1.6, "hole_density_of_states_mass_mₑ": 3.5, "effective_density_of_valence_states_at_300_K_per_cm3": 1.7e+20, "valence_top_at": "near k = (0.35, 0, 0.11)", "distance_to_the_next_valence_band_eV": 0.0}, "structure": {"cell": {"a": 4.373, "b": 9.608, "c": 11.587, "beta": 111.59}, "sites": [["P", "4e", 0.1093, 0.1834, 0.4851], ["P", "4e", 0.3926, 0.1978, 0.7704], ["S", "4e", 0.1519, 0.6313, 0.597], ["S", "4e", 0.2947, 0.1126, 0.3492], ["S", "4e", 0.5112, 0.2096, 0.1237]], "relaxed_in": "r²SCAN+rVV10", "starting_structure": "a calculated one from the Alexandria database"}, "ground_state": {"method": "r²SCAN+rVV10", "program": "dft", "energy_above_hull_meV_per_atom": 26, "magnetic_order": "none"}, "notes_on_the_results": {"notes": ["The remaining notes are on the crystal's structure and ground state.", "Another structure of this formula, one from the Materials Project in space group P2_1/c too, made of separate P₄S₆ molecules, lies 16 meV per atom below the crystal."]}, "run_times": {"this_property": ["r²SCAN+rVV10 single point with band energies, 6 runs (20 atoms, 24 k-points): from 7 s (bands at 44 k-points) to 22 s (bands at 320 k-points) on 16 vCPUs (AMD EPYC), summing to 95 s.", "r²SCAN+rVV10 single point with band energies (20 atoms, 24 k-points, bands at 2 k-points): 9 s on 4 vCPUs (AMD EPYC).", "BoltzTraP2, band interpolation and Boltzmann transport (20 atoms, 10 bands, 693 irreducible k-points): 29 s on 4 vCPUs (Intel Xeon).", "Together these used 28 vCPU-minutes."]}}